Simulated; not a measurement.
{"formula": "C5H6O2S3Se", "space_group": "P2_1/c", "property": "band gap", "method": {"name": "HSE06, without phonons or spin–orbit coupling, but for the values that name the coupling", "program": "dft", "known_error": ""}, "notes": ["Coordinates of k are in the reciprocal axes of the conventional cell."], "structure": {"cell": {"a": 11.843, "b": 6.595, "c": 10.544, "beta": 98.85}, "sites": [["C", "4e", 0.0946, 0.198, 0.0858], ["C", "4e", 0.1946, 0.0585, 0.1305], ["C", "4e", 0.284, 0.1082, 0.6985], ["C", "4e", 0.3041, 0.1859, 0.1391], ["C", "4e", 0.3372, 0.5811, 0.8289], ["H", "4e", 0.0131, 0.1486, 0.111], ["H", "4e", 0.0866, 0.2236, 0.9826], ["H", "4e", 0.1962, 0.5697, 0.5652], ["H", "4e", 0.3272, 0.2045, 0.0433], ["H", "4e", 0.3067, 0.1056, 0.8027], ["H", "4e", 0.3269, -0.0155, 0.6564], ["O", "4e", 0.0862, 0.0568, 0.784], ["O", "4e", 0.1067, 0.6028, 0.0749], ["Se", "4e", 0.4027, 0.7349, 0.9625], ["S", "4e", 0.1314, 0.0636, 0.6639], ["S", "4e", 0.1921, 0.5508, 0.7904], ["S", "4e", 0.4197, 0.044, 0.233]], "relaxed_in": "r²SCAN+rVV10", "starting_structure": "a measured one from the Crystallography Open Database"}, "values": {"band_gap_eV": 2.55, "gap_type": "indirect", "valence_top_at": "zone-boundary point k = (0, 0.5, 0.5)", "conduction_bottom_at": "zone-boundary point k = (0.5, 0, 0)", "least_direct_gap_eV": 2.61, "least_direct_gap_at": "zone-boundary point k = (0.5, 0, 0)", "band_gap_with_spin_orbit_eV": 2.54}, "ground_state": {"method": "r²SCAN+rVV10", "program": "dft", "energy_above_hull_meV_per_atom": 236, "band_gap_eV": 1.88, "magnetic_order": "none"}, "notes_on_the_results": {"notes": ["The gap with spin–orbit coupling is HSE06's, less the 0.01 eV that the coupling takes from the gap in r²SCAN on this structure."]}, "run_times": {"this_property": ["HSE06 single point with band energies (68 atoms, 12 k-points, bands at 6 k-points): 39 s on 32 vCPUs (Intel Xeon).", "r²SCAN single point, 2 runs (68 atoms): 10 s (12 k-points) and 22 s (54 k-points) on 16 vCPUs (Intel Xeon).", "r²SCAN single point with band energies, 2 runs (68 atoms, 12 k-points): 22 s (bands at 32 k-points) and 35 s (bands at 60 k-points) on 16 vCPUs (Intel Xeon).", "r²SCAN+SOC single point with band energies (68 atoms, 12 k-points, with a search for the band edges over many further k-points): 43 s on 16 vCPUs (Intel Xeon).", "Together these used 56 vCPU-minutes.", "Of these, the runs added for a study of the band edges with spin–orbit coupling (methods run: r²SCAN, r²SCAN+SOC) used 35 vCPU-minutes.", "A calculation may also rest on runs that weren't added for it."]}}